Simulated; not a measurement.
{"formula": "Ta2Co3", "space_group": "Fdd2", "property": "optical response and colour of a metal", "method": {"name": "r²SCAN", "program": "dft", "known_error": "In our tests on 21 metals, its reflectance near 633 nm missed the measured one by 4 percentage points in the median, but by 19 to 28 in copper, TiN and AuAl₂, and in an earlier test by 38 in VN."}, "notes": ["The spectrum is that of independent particles, without local fields or spin–orbit coupling. The free electrons' damping isn't calculated, but taken as 0.1 eV. The transitions between bands are smeared by 0.1 eV, and their lifetimes, which would smooth peaks and dips, are left out.", "A reflectance is a flat surface's at normal incidence, and the colour is that of its mirror reflection in daylight. They and ε are means over polarisations. The film is free-standing and has that mean ε, and the sunlight is AM1.5G. The sphere is far smaller than the wavelength, and a value for a range is a mean over photon energy.", "The lowest plasmon is taken as the first energy at which ε₁ rises through zero with an ε₂ under 2, or under 5 if that zero is sharp. The strongest peak of energy loss can lie far higher. Over 8 eV ε₁ often grazes zero, so the plasmon can be many eV wide, and another zero could have counted. Its energy hasn't been tested against measurement.", "The remaining notes are on the crystal's structure and ground state.", "r²SCAN puts the magnetic metals Cr, Fe and Co too low in energy beside many of their compounds, so one that has been made can seem unstable, most of all where that element is among its competing phases."], "structure": {"cell": {"a": 8.319, "b": 11.796, "c": 5.355}, "sites": [["Ta", "16b", 0.0768, 0.202, 0], ["Co", "8a", 0, 0, 0.1151], ["Co", "16b", 0.0545, 0.1076, 0.4719]], "relaxed_in": "r²SCAN", "starting_structure": "a calculated one from the Alexandria database"}, "values": {"unscreened_plasma_energy_of_free_electrons_eV": 2.42, "least_unscreened_plasma_energy_over_polarisations_eV": 2.14, "polarisation_of_plasmon_and_onset": "along c", "lowest_plasmon_eV": 18.4, "interband_onset_eV": null, "reflectance_percent": {"450 nm": 61, "550 nm": 62, "633 nm": 63, "650 nm": 63}, "permittivity_at_633_nm": {"ε1": -0.54, "ε2": 35}, "interband_ε2": {"0.5 eV": 99, "0.75 eV": 75, "1 eV": 52, "1.25 eV": 49, "1.5 eV": 44, "2 eV": 34, "3 eV": 21, "5 eV": 13}, "plasmonic_quality_−ε1/ε2_at_633_nm": 0.02, "colour_CIELAB": {"L*": 83, "a*": 0, "b*": 1, "C*": 1}, "sunlight_absorbed_by_an_opaque_piece_percent": 36, "daylight_through_a_10_nm_film_percent": 13, "width_of_hyperbolic_range_eV": 0.0, "absorption_of_a_small_sphere_in_water_um2_per_um3": {"400 to 700 nm": 9.7, "700 to 1350 nm": 3.0}, "mean_interband_ε2_from_800_to_2500_nm": 60}, "ground_state": {"method": "r²SCAN", "program": "dft", "energy_above_hull_meV_per_atom": 112, "magnetic_order": "none"}, "notes_on_the_results": {"notes": ["The free electrons' plasma energy is 2.42 eV (2.3 along a, 2.1 along b and 2.8 along c). The plasmon is given for light polarised along c, where the crystal conducts best. That polarisation's ε₁ first rises through zero at 0.32 eV, but with an ε₂ of 126 that is too damped to count as a plasmon. The lowest zero that is sharp, or has little loss, is the plasmon at 18.40 eV.", "For light polarised along c, the ε₂ of the transitions between bands is already over 1 at 0.3 eV, the lowest energy that is looked at, so no onset is given. A clear window, in which it stays under 1 just above the plasmon, is looked for only where the plasmon lies under 5 eV.", "At 633 nm, by axis, ε is −4.5 + 38i along a, 8.4 + 35i along b and −5.5 + 31i along c. Depending on the polarisation, it reflects 65% along a, 60% along b and 64% along c, a contrast of 6 points by the unrounded values.", "The absorption of a small sphere of it in water has no strong, clear peak between 0.5 and 5 eV, but rises to 40 μm² per μm³ by 5 eV. The sphere's plasmon needs ε₁ near −3.5 and a small ε₂.", "From 1.64 eV to 2.37 eV, ε₁ is negative for one polarisation and positive for another. But to count as hyperbolic it has to be larger in size than ε₂ in both, and no such range is 0.05 eV wide. Within that stretch it comes nearest at 1.92 eV, where ε is −4.2 + 39i along a, 8.7 + 35i along b and −6.5 + 33i along c."]}, "run_times": {"this_property": ["r²SCAN single point with independent-particle optics (10 atoms, 504 k-points, 170 bands, k·p interpolation between the k-points): 4.6 min on 4 vCPUs (AMD EPYC)."]}}